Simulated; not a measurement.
{"formula": "Mo3Cr3C", "space_group": "Fd-3m", "property": "plasma frequency and Fermi velocity", "method": {"name": "r²SCAN", "program": "The DFT code and BoltzTraP2 26.3.1", "known_error": "In our tests on 28 metals, its plasma frequencies missed the measured ones by 13% in the median and were mostly too high, most of all in the magnets Fe and FeSn, at 1.7 and 2.6 times the measured."}, "notes": ["BoltzTraP2 interpolated the bands from 165 irreducible k-points. The sums over the Fermi surface are at 300 K, without spin–orbit coupling. The plasma frequency is Drude's, unscreened. All electrons are taken to have one mean free path λ, which isn't calculated. Correlations that make electrons heavier are left out.", "These are the figures of the magnetic order that is given, and can change much with that order.", "The remaining notes are on the crystal's structure and ground state.", "r²SCAN puts the magnetic metals Cr, Fe and Co too low in energy beside many of their compounds, so one that has been made can seem unstable, most of all where that element is among its competing phases.", "r²SCAN can give a metal moments that are too large, or that the real one lacks, and can choose the wrong order."], "structure": {"origin_choice": 2, "cell": {"a": 11.224}, "sites": [["Mo", "48f", 0.432, 0.125, 0.125], ["Cr", "16c", 0, 0, 0], ["Cr", "32e", 0.2074, 0.2074, 0.2074], ["C", "16d", 0.5, 0.5, 0.5]], "relaxed_in": "r²SCAN", "starting_structure": "a calculated one from the Alexandria database"}, "values": {"plasma_frequency_eV": 2.65, "rms_fermi_velocity_1e5_m_per_s": 2.0, "resistivity_times_mean_free_path_1e-16_ohm_m2": 17.7, "spin_polarisation_of_current_percent": -45}, "ground_state": {"method": "r²SCAN", "program": "dft", "energy_above_hull_meV_per_atom": 148, "magnetic_order": "ferrimagnetic"}, "notes_on_the_results": {"notes": ["The mean plasma frequency is 1.38 eV for the majority spin and 2.25 eV for the minority spin, which add in squares. In these sums the two spins have 0.63 and 0.22 states per eV and atom, with root-mean-square velocities of 1.22 and 3.36 × 10⁵ m/s. With one relaxation time, the current's spin polarisation is 45%, in favour of the minority spin."]}, "run_times": {"this_property": ["r²SCAN single point with band energies, 10 runs (28 atoms, 7×7×7 k-mesh, spin-polarised): from 26 s (bands at 16 k-points) to 2.2 min (bands at 160 k-points) on 16 vCPUs (AMD EPYC), summing to 13 min.", "BoltzTraP2, band interpolation and Boltzmann transport, 4 runs (28 atoms): from 7 s (30 bands, 16 irreducible k-points) to 9 s (30 bands, 165 irreducible k-points) on 4 vCPUs (AMD EPYC), summing to 32 s.", "Together these used 3.5 vCPU-hours."]}}